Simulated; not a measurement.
{"formula": "Ba2CaPt7B2", "space_group": "R-3m", "property": "surface energy and work function", "of": {"face": "(0 0 0 1)", "termination": "half a plane of Pt, with Ba at 0.57 Å beneath it as cut"}, "method": {"name": "r²SCAN on a slab", "program": "dft", "known_error": "In our r²SCAN tests, work functions were 0.2 eV too low on average and up to 0.7 (37 faces of 16 crystals), and five elements' mean surface energies within 21% of measurement; compounds' are untested."}, "notes": ["The surface stress is rough: in our test on one face of a metal, it went from 0.8 to 1.9 N/m with the mesh and the thickness.", "The cut leaves half of one plane on each side, and a face that ends in a whole plane can have very different values.", "The cut breaks 33.2 Ba–Pt (3.28 to 3.46 Å), 11.1 Ba–Ba (3.43 Å) and 11.1 Pt–Pt (2.95 Å) bonds per nm², for the two new faces together.", "The slab is bare and stoichiometric. A learned potential (PET-OMat) chose its cut and starting positions, from which r²SCAN relaxed it. A reconstruction may have been missed, and no other thickness was tried.", "The values leave out spin–orbit coupling."], "structure": {"cell": {"a": 5.596, "c": 23.697}, "sites": [["Ba", "6c", 0, 0, 0.1424], ["Ca", "3a", 0, 0, 0], ["Pt", "3b", 0, 0, 0.5], ["Pt", "18h", 0.1647, 0.8353, 0.3953], ["B", "6c", 0, 0, 0.3306]], "relaxed_in": "r²SCAN", "starting_structure": "a calculated one from the Open Quantum Materials Database", "slab": {"atoms": 48, "thickness_A": 15.8, "surface_cell": {"a": 5.6, "b": 9.69, "gamma": 90.0}}}, "values": {"surface_energy_J_per_m2": 0.84, "work_function_eV": 2.32, "tensile_surface_stress_averaged_over_directions_N_per_m": 2.9, "outer_atoms_move_out_from_slab_middle_A": {"Pt": -0.22}}, "ground_state": {"method": "r²SCAN", "program": "dft", "energy_above_hull_meV_per_atom": 0, "magnetic_order": "none"}, "notes_on_the_results": {"notes": ["Another cut of this face gives 0.86 J/m², as the mean of its two sides."]}, "run_times": {"this_property": ["The learned potential PET-OMat, first guess at the structure, which DFT may not use (12 atoms): 11 s on 4 vCPUs (AMD EPYC).", "The learned potential PET-OMat, screening and relaxations of candidate slabs, 3 runs (at most 112 atoms): from 64 s (1 face) to 6.0 min (13 faces) on 16 vCPUs (AMD EPYC), summing to 8.3 min.", "r²SCAN relaxation in a fixed cell, 6 runs (cell with vacuum): from 34 s (24 atoms, 49 k-points, 6 steps) to 4.8 min (72 atoms, 20 k-points, 5 steps) on 16 vCPUs, summing to 13 min.", "r²SCAN single point, 11 runs: from 19 s (24 atoms, 100 k-points, cell with vacuum) to 6.3 min (72 atoms, 35 k-points, cell with vacuum) on 16 vCPUs, summing to 25 min.", "Together these used 12 vCPU-hours.", "These runs were for 6 cuts of its faces together."]}}